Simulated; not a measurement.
{"formula": "SrMg2Ti2O7", "space_group": "Imm2", "property": "relaxed structure and formation energy", "method": {"name": "r²SCAN", "program": "dft", "known_error": "On oxides and halides in our tests, it missed measured formation enthalpies by 0.07 eV per atom and volumes by 1% on average. Its competing phases and elements may have used any of our builds. Put on one zero, their energies agreed within 0.13 meV per atom in nine of ten, but about one magnetic run in fifty ended in another state."}, "notes": ["A learned potential took the relaxation's first steps, and DFT finished it. No distortion of lower symmetry was looked for, except any that an order of spins or orbitals brings, so the crystal may be unstable against one.", "The hull is built from a list of measured and predicted phases of these elements, in the same method. Most of those were relaxed by a learned potential and then loosely by DFT, which in a few left the potential's cell as it was.", "In our tests the cohesive energies of 22 transition metals missed by 0.4 eV per atom on average, and a compound carries its elements' errors in proportion.", "A label such as O1 counts that element's sites, in the structure's order.", "The formation energy is relative to fcc Sr (ferromagnetic in r²SCAN, unlike the real metal; the moments lower that metal by about 8 meV per Sr atom), hcp Mg, ω-Ti (lower in r²SCAN than its usual form) and O₂ molecules.", "Our list of phases has no other structure of this formula, so none was compared.", "The gap in r²SCAN is typically 20 to 30% too narrow, by our tests."], "values": {"formation_energy_eV_per_atom": -3.246, "energy_above_hull_meV_per_atom": 39, "cohesive_energy_eV_per_atom": 6.12, "band_gap_eV": 2.62, "gap_is_direct": false, "least_direct_gap_eV": 3.38, "density_g_per_cm3": 4.29, "volume_Å3_per_atom": 11.09, "magnetic_order": "none", "dimensions_of_bonding": 3, "is_polar": true, "nearest_neighbours_Å": {"Ti–O": 1.81, "Mg–O": 2.0, "Sr–O": 2.68}, "neighbours": {"Sr": "12 O at 2.68 to 3.01 Å [SrO₁₂ cuboctahedron]", "Mg": "6 O at 2.00 to 2.20 Å [MgO₆ octahedron, uneven bonds, angles 81 to 98°]", "Ti": "6 O (5 at 1.81 to 1.99 and 1 at 2.26 Å) [TiO₆ octahedron, uneven bonds, angles 84 to 99°]", "O1": "2 Ti at 1.90 Å (165° apart) and 4 Sr (2 at 2.68 and 2 at 3.01 Å)", "O2": "2 Ti at 1.99 Å (169° apart), 1 Mg at 2.19 Å and 2 Sr at 2.70 and 2.94 Å", "O3": "1 Ti at 1.97 Å and 4 Mg (2 at 2.00, 1 at 2.04 and 1 at 2.07 Å)", "O4": "2 Ti at 1.81 and 2.26 Å, 1 Mg at 2.20 Å and 2 Sr at 2.77 Å"}, "shortest_distances_of_other_pairs_Å": {"Mg–Mg": 2.84, "Mg–Ti": 2.92, "Sr–Ti": 3.4, "Ti–Ti": 3.77, "Sr–Sr": 3.96}, "lowest_mixture_of_other_formulas": [{"formula": "MgTiO3", "space_group": "R-3", "share_of_atoms": 0.417, "formation_energy_eV_per_atom": -3.241, "structure_is_from": "the Materials Project"}, {"formula": "SrTiO3", "space_group": "I4/mcm", "share_of_atoms": 0.417, "formation_energy_eV_per_atom": -3.454, "structure_is_from": "the Materials Project"}, {"formula": "MgO", "space_group": "Fm-3m", "share_of_atoms": 0.167, "formation_energy_eV_per_atom": -2.973, "structure_is_from": "the Materials Project"}], "energy_above_that_mixture_meV_per_atom": 39}, "structure": {"cell": {"a": 3.959, "b": 16.518, "c": 4.071}, "sites": [["Sr", "2a", 0, 0, 0], ["Mg", "4d", 0, 0.2502, 0.4616], ["Ti", "4d", 0, 0.3859, 1.0019], ["O", "2b", 0, 0.5, 0.9427], ["O", "4d", 0, 0.1177, 0.459], ["O", "4d", 0, 0.2671, 0.9584], ["O", "4d", 0, 0.3834, 0.4473]], "relaxed_in": "r²SCAN", "before_relaxation": {"source": "a calculated one from the Alexandria database", "space_group": "Imm2", "cell": {"a": 3.988, "b": 16.645, "c": 4.164}, "sites": [["Sr", "2a", 0, 0, 0], ["Mg", "4d", 0, 0.2509, 0.4499], ["Ti", "4d", 0, 0.3864, 0.9957], ["O", "2b", 0, 0.5, 0.9248], ["O", "4d", 0, 0.1176, 0.4463], ["O", "4d", 0, 0.2674, 0.9454], ["O", "4d", 0, 0.3841, 0.4311]]}}, "notes_on_the_results": {"notes": ["Through its 12 O, Sr shares faces with 4 Sr and 8 Ti, and corners with 4 Sr and 8 Mg. Through its 6 O, Mg shares edges with 4 Mg and 4 Ti, and corners with 4 Sr and 4 Mg (Mg–O–Mg 164°). Through its 6 O, Ti shares faces with 4 Sr, edges with 4 Mg, and corners with 5 Ti (Ti–O–Ti 165 to 178°).", "No moments survive from a start with parallel spins.", "The band gap is indirect, from the zone-boundary point k = (0.5, 0, 0.5) to the zone-boundary point k = (0, 1, 0). The least direct gap lies at a point near k = (0.05, 0.06, 0). Here k is in the reciprocal axes of the conventional cell."]}, "run_times": {"relaxation_and_ground_state": ["The learned potential PET-MAD, first guess at the structure, which DFT may not use (12 atoms): 11 s on 4 vCPUs (Intel Xeon).", "r²SCAN single point, 2 runs (12 atoms): 13 s (64 k-points, spin-polarised) and 21 s (320 k-points) on 4 vCPUs (AMD EPYC).", "r²SCAN relaxation (12 atoms, 64 k-points, 7 steps): 15 s on 4 vCPUs (AMD EPYC).", "r²SCAN single point with band energies, 5 runs (12 atoms, 64 k-points): from 9 s (bands at 17 k-points) to 21 s (bands at 77 k-points) on 4 vCPUs (AMD EPYC), summing to 57 s.", "Together these used 7.8 vCPU-minutes."]}}